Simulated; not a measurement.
{"formula": "VSiO(PO4)2", "space_group": "P4/ncc", "property": "relaxed structure and formation energy", "method": {"name": "r²SCAN+U (U = 1 eV on V)", "program": "dft", "known_error": "On oxides and halides with a U in our tests, it missed measured formation enthalpies by 0.03 eV per atom and volumes by 1% on average. Its competing phases and elements may have used any of our builds. Put on one zero, their energies agreed within 0.13 meV per atom in nine of ten, but about one magnetic run in fifty ended in another state."}, "notes": ["A learned potential took the relaxation's first steps, and DFT finished it. No distortion of lower symmetry was looked for, except any that an order of spins or orbitals brings, so the crystal may be unstable against one.", "The hull is built from a list of measured and predicted phases of these elements, in the same method. Most of those were relaxed by a learned potential and then loosely by DFT, which in a few left the potential's cell as it was.", "The energies of the metals with a U, and of O₂, F₂ and Cl₂, each have a shift that is fitted to measured formation enthalpies.", "A label such as O1 counts that element's sites, in the structure's order.", "Our list of phases has no other structure of this formula, so none was compared.", "In our tests on six oxides and oxyhalides of Ti or V with one d electron, the gap in r²SCAN with a U was 0.1 to 0.7 eV too narrow in three, but about 0.8 too wide in the three whose measured gaps are only 0.1 to 0.2 eV.", "r²SCAN+U can choose the wrong magnetic order, or give one to a crystal that really has none.", "A U can give moments to a compound with one d electron that really has none, as it does the metal SrVO₃, and VO₂, whose ions really pair."], "caution": "Some of these results are doubtful; see the notes after them.", "structure": {"origin_choice": 2, "cell": {"a": 8.739, "c": 8.151}, "sites": [["V", "4c", 0.25, 0.25, 0.1445], ["Si", "4b", 0.75, 0.25, 0], ["P", "8f", 0.0706, 0.9294, 0.25], ["O", "4c", 0.25, 0.25, 0.4489], ["O", "16g", 0.0886, 0.0963, 0.6902], ["O", "16g", 0.1094, 0.6905, 0.6115]], "relaxed_in": "r²SCAN+U (U = 1 eV on V)", "before_relaxation": {"source": "a measured one from the Crystallography Open Database", "space_group": "P4/ncc", "origin_choice": 2, "cell": {"a": 8.747, "c": 8.167}, "sites": [["V", "4c", 0.25, 0.25, 0.1467], ["Si", "4b", 0.75, 0.25, 0], ["P", "8f", 0.0711, 0.9289, 0.25], ["O", "4c", 0.25, 0.25, 0.4518], ["O", "16g", 0.0885, 0.0976, 0.6921], ["O", "16g", 0.1106, 0.6889, 0.6108]]}}, "values": {"formation_energy_eV_per_atom": -2.607, "energy_above_hull_meV_per_atom": 6, "band_gap_eV": 2.61, "gap_is_direct": false, "least_direct_gap_eV": 2.62, "density_g_per_cm3": 3.04, "volume_Å3_per_atom": 11.97, "magnetic_order": "antiferromagnetic", "kind_of_order_is_decided_in_this_method": false, "net_moment_μB_per_formula_unit": 0.0, "dimensions_of_bonding": 3, "is_polar": false, "nearest_neighbours_Å": {"P–O": 1.49, "V–O": 1.59, "Si–O": 1.61}, "neighbours": {"V": "5 O (1 at 1.59 and 4 at 1.98 Å) [VO₅ square pyramid; 1 more O at 2.48 Å]", "Si": "4 O at 1.61 Å [SiO₄ tetrahedron]", "P": "4 O (2 at 1.49 and 2 at 1.58 Å)", "O1": "1 V at 1.59 Å", "O2": "1 P at 1.49 Å and 1 V at 1.98 Å (P–O–V 146°)", "O3": "1 P at 1.58 Å and 1 Si at 1.61 Å (P–O–Si 141°)"}, "lowest_mixture_of_other_formulas": [{"formula": "VP2O7", "space_group": "P-1", "share_of_atoms": 0.769, "formation_energy_eV_per_atom": -2.462, "structure_is_from": "Alexandria"}, {"formula": "SiO2", "space_group": "P3_221", "share_of_atoms": 0.231, "formation_energy_eV_per_atom": -3.12, "structure_is_from": "the Materials Project"}], "energy_above_that_mixture_meV_per_atom": 6}, "measured": ["Measured at an unlisted temperature: a = 8.747 Å and c = 8.167 Å (Rice et al., Inorganic Chemistry 15, 345, 1976; COD 4344526). The relaxed volume is 0.4% smaller. In the measured cell, the relaxed fractional coordinates put every atom within 0.03 Å of its measured place.", "Measured: volume 12.02 Å³/atom (diffraction)."], "notes_on_the_results": {"notes": ["The lowest orders that were compared lie within 1 meV per magnetic atom of each other, so in this method the crystal would order only below about 10 K, if at all, unless other pairs of spins couple more strongly.", "Through its 5 O, V shares corners with 4 P. Through its 4 O, Si shares corners with 4 P. Through its 4 O, P shares corners with 2 V and 2 Si.", "The formation energy is relative to V's fitted energy, diamond Si, black P (measured enthalpies usually start from red P or else from white P, which lies higher) and O₂'s fitted energy.", "The relaxed crystal is itself among the listed phases, one from the Materials Project, and the Materials Project or the COD lists a sample in its space group.", "The magnetic order is undecided, since the lowest states are too close to rank with confidence.", "The gap depends on the order: in r²SCAN+U and on the same k-points, another state, with a net moment of 1.0 μB per formula unit, has a gap that is 0.11 eV narrower.", "Occupations of the d shells' natural orbitals, out of 1 for each spin, with U = 1 eV on V: V, majority 0.99, 0.36, 0.30 × 2, 0.20 and minority 0.31, 0.23 × 2, 0.20, 0.07.", "The electrons with a U may settle in several states, and this is the lowest that a search found in this cell.", "The band gap is indirect, from M to X. The least direct gap lies at M."]}, "run_times": {"relaxation_and_ground_state": ["The learned potential PET-OMat, first guess at the structure, which DFT may not use (52 atoms): 14 s on 4 vCPUs (AMD EPYC).", "r²SCAN+U single point, 14 runs (spin-polarised): from 10 s (52 atoms, 3×3×3 k-mesh, light settings) to 45 s (52 atoms, 72 k-points) on 16 vCPUs (AMD EPYC), summing to 4.8 min.", "r²SCAN+U single point (52 atoms, 3×3×3 k-mesh, light settings): 15 s on 4 vCPUs (AMD EPYC).", "r²SCAN+U search for the lowest filling of the orbitals, 2 runs (52 atoms, 4 k-points, spin-polarised, light settings): 26 to 74 s each on 4 vCPUs (AMD EPYC).", "r²SCAN+U relaxation (52 atoms, 3×3×3 k-mesh, spin-polarised, 7 steps): 33 s on 16 vCPUs (AMD EPYC).", "r²SCAN+U single point with band energies, 2 runs (52 atoms, 72 k-points, spin-polarised): 90 s (bands at 38 k-points) and 1.9 min (bands at 54 k-points) on 16 vCPUs (AMD EPYC).", "Together these used 2.5 vCPU-hours."]}}